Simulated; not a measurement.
{"formula": "CaPd2F8", "space_group": "C2/m", "property": "effective masses", "method": {"name": "r²SCAN without spin–orbit coupling or phonons, as the bare bands' conductivity masses, averaged over each edge's carriers at 300 K", "program": "Our DFT code and BoltzTraP2 26.3.1", "known_error": "We have no test on magnets or on bands as narrow as its electrons', whose masses depend strongly on the functional, and whose real carriers often hop as small polarons."}, "notes": ["A carrier's mass is the harmonic mean over directions.", "The distance to the next band is the least at one k-point, among the states within 0.1 eV of the edge.", "The moments are held in their order, which a real crystal may have lost at 300 K. Another order, even of nearly the same energy, can halve or double a heavy mass.", "Values are capped at 50 mₑ. A heavier mass is only rough, and the interpolation's noise can make it far too light.", "The remaining notes are on the crystal's structure and ground state.", "r²SCAN can choose the wrong magnetic order, or give one to a crystal that really has none."], "caution": "Some of these results are doubtful; see the notes after them.", "structure": {"cell": {"a": 9.705, "b": 7.202, "c": 4.492, "beta": 93.79}, "sites": [["Ca", "2a", 0, 0, 0], ["Pd", "4i", 0.3821, 0, 0.7421], ["F", "4i", 0.1842, 0, 0.7299], ["F", "4i", 0.4102, 0, 0.2445], ["F", "8j", 0.1148, 0.2323, 0.2528]], "relaxed_in": "r²SCAN", "starting_structure": "a calculated one from the Alexandria database"}, "values": {"electron_mass_mₑ": 3.1, "electron_masses_by_direction_mₑ": {"at 2° from c": 1.1, "at 2° from the normal to the bc plane": 32, "along b": "over 50"}, "electron_density_of_states_mass_mₑ": 11, "effective_density_of_conduction_states_at_300_K_per_cm3": 8.6e+20, "distance_to_the_next_conduction_band_of_its_spin_eV": 0.0, "hole_mass_mₑ": 1.9, "hole_masses_by_direction_mₑ": {"along c": 0.68, "normal to the bc plane": 28, "along b": 33}, "hole_density_of_states_mass_mₑ": 11, "effective_density_of_valence_states_at_300_K_per_cm3": 9e+20, "distance_to_the_next_valence_band_of_its_spin_eV": 0.0}, "ground_state": {"method": "r²SCAN", "program": "our DFT code", "energy_above_hull_meV_per_atom": 69, "magnetic_order": "antiferromagnetic"}, "repeats": [{"of": "a calculation of effective masses", "report": ["Carrier masses, on the structure that our DFT code relaxed, by BoltzTraP2 on VASP's bands in r²SCAN without spin–orbit coupling, whose gap is 1.47 eV. They are averaged over the carriers in all of a band edge's valleys at 300 K, with one relaxation time.", "Electrons: 1.08 mₑ at 2° from c, 33.4 at 2° from the normal to the bc plane and 80 along b, with a harmonic mean of 3.10. Their density-of-states mass, with all bands and valleys, is 10.6 mₑ. At the edge's own wavevector, the next band of its spin lies 0.09 eV higher. Among the states within 0.1 eV of the edge, that vertical distance falls to zero.", "Holes: 0.81 mₑ along c, 26.9 along b and 27.9 normal to the bc plane, with a harmonic mean of 2.30. Their density-of-states mass, with all bands and valleys, is 11.8 mₑ. At the edge's own wavevector, the next band of its spin lies 0.04 eV lower. Among the states within 0.1 eV of the edge, that vertical distance falls to zero.", "A mass over 50 mₑ is only rough, and the interpolation's noise can make it far too light.", "The magnetic cell is twice as large as the crystal's primitive cell. That folds the bands, so the next band can be the same one, brought from another wavevector.", "Each run chooses its own uniform k-mesh, which here has 180 points, so part of any difference from another run may be the mesh's."], "run_times": {"this_calculation": ["BoltzTraP2, band interpolation and Boltzmann transport (22 atoms, 24 bands, 652 irreducible k-points): 55 s on 4 vCPUs (AMD EPYC)."]}}], "notes_on_the_results": {"notes": ["Electrons: 1.07 mₑ at 2° from c, 32.5 at 2° from the normal to the bc plane and 81 along b, with a harmonic mean of 3.07. Their density-of-states mass, with all bands and valleys, is 10.5 mₑ. At the edge's own wavevector, the next band of its spin lies 0.09 eV higher. Among the states within 0.1 eV of the edge, that vertical distance falls to zero.", "The gap of these bands, 1.45 eV, is well under HSE06's, 3.24, so their edges may be other states than the real ones, or have other shapes.", "The magnetic cell is twice as large as the crystal's primitive cell. That folds the bands, so the next band can be the same one, brought from another wavevector.", "A check of the slopes at some points suggests that the interpolation makes the holes about 9% too light.", "The remaining notes are on the crystal's structure and ground state.", "Without a U, the gap in r²SCAN of a compound with moments on an open d shell can be several times too narrow."]}, "run_times": {"this_property": ["Our DFT code, r²SCAN single point with band energies, 7 runs (22 atoms, 120 k-points, spin-polarised): from 18 s (bands at 1 k-point) to 83 s (bands at 320 k-points) on 16 vCPUs (AMD EPYC), summing to 6.0 min.", "BoltzTraP2, band interpolation and Boltzmann transport (22 atoms, 22 bands, 654 irreducible k-points): 59 s on 4 vCPUs (AMD EPYC).", "Together these used 1.7 vCPU-hours."]}}